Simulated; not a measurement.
{"formula": "BiMgIrO6", "space_group": "P-31c", "property": "dielectric response", "method": {"name": "r²SCAN finite displacements for the vibrations and the Born charges, by forces and Berry phases, and PBEsol+U (U = 2.5 eV on Ir) perturbation theory for the electronic permittivity, at 0 K, in its magnetic order", "program": "dft", "known_error": "In our tests on magnetic insulators, nearly all with a U, PBEsol's electronic permittivity on its own structures was typically 17% above the measured one (17 crystals, whose mean errors ran from 5 to 40%), and in CrN, where it stood in as it does here, both permittivities were about 35% above those of one measured film, but no tested crystal had a moment on a 4d or 5d metal."}, "notes": ["The indices and the reflectance, at normal incidence, hold well below the gap and above the vibrations, and the polarisability is by Clausius and Mossotti's relation. A single permittivity is a mean over directions, and the single index and the reflectance follow from the mean electronic permittivity. The principal indices are listed lowest first, and the birefringence is their spread.", "Tensors have x along a and y in the plane of a and b, and a Born tensor is that of the atom at its site's listed position, with a row for each direction of the field.", "The listed frequencies are harmonic, at Γ and transverse, with each degenerate set given once. Stability away from Γ wasn't calculated.", "The remaining notes are on the crystal's structure and ground state.", "The ground state's two gaps alone don't show whether spin–orbit coupling has inverted the bands.", "With spin–orbit coupling a gap in r²SCAN is usually too narrow, unless the bands are inverted, so it needn't be nearer the real one than the gap without.", "The magnetic orders were compared without spin–orbit coupling, which is strong on Ir, and can change which is lowest.", "r²SCAN can choose the wrong magnetic order, or give one to a crystal that really has none."], "caution": "Some of these results are doubtful; see the notes after them.", "values": {"static_permittivity": 58.7, "electronic_permittivity": 38.3, "ionic_permittivity": 20.4, "refractive_index": 6.19, "principal_refractive_indices": [3.555, 7.153, 7.153], "birefringence": 3.598, "reflectance_below_the_gap": 0.521, "electronic_polarisability_Å3_per_formula_unit": 23.8, "static_permittivity_tensor": [[77.9, 0, 0], [0, 77.9, 0], [0, 0, 20.4]], "electronic_permittivity_tensor": [[51.2, 0, 0], [0, 51.2, 0], [0, 0, 12.6]], "born_charges_e": [{"site": "Bi", "mean": 4.94, "tensor": [[6.4, 0, 0], [0, 6.4, 0], [0, 0, 2.04]]}, {"site": "Mg", "mean": 3.31, "tensor": [[3.4, -0.92, 0], [0.92, 3.4, 0], [0, 0, 3.14]]}, {"site": "Ir", "mean": 9.46, "tensor": [[11.83, 0, 0], [0, 11.83, 0], [0, 0, 4.7]]}, {"site": "O", "mean": -2.95, "tensor": [[-2.74, -1.36, -0.57], [-1.47, -4.47, -1.23], [-0.27, -0.99, -1.65]]}], "infrared_active_frequencies_cm-1": [83, 179, 208, 217, 250, 257, 262, 343, 423, 426, 475, 555, 595, 597], "permittivity_that_each_adds": [0.16, 2.08, 0.13, 1.62, 1.4, 4.7, 0.12, 3.26, 3.44, 0.03, 1.0, 0.66, 0.06, 1.74], "other_optical_frequencies_cm-1": [57, 69, 110, 205, 269, 272, 298, 359, 373, 401, 408, 431, 450, 452, 465, 570, 584, 647, 673, 679], "highest_polar_longitudinal_frequency_cm-1": 617}, "structure": {"cell": {"a": 5.364, "c": 8.656}, "sites": [["Bi", "2c", "1/3", "2/3", 0.25], ["Mg", "2b", 0, 0, 0], ["Ir", "2d", "2/3", "1/3", 0.25], ["O", "12i", 0.0348, 0.3609, 0.6282]], "relaxed_in": "r²SCAN", "starting_structure": "a calculated one from the Alexandria database"}, "ground_state": {"method": "r²SCAN", "program": "dft", "energy_above_hull_meV_per_atom": 67, "magnetic_order": "antiferromagnetic"}, "notes_on_the_results": {"notes": ["For one entry of the Born tensor of the site Ir, r²SCAN gives 11.83 e and HSE06 gives 15.90 e. So large a difference is rare in our runs, and either calculation's Born charges may be far off, as may any figure that rests on them.", "Perturbation theory here doesn't take r²SCAN with spin, so the electronic permittivity is PBEsol+U's, on the same structure. HSE06 gave no electronic permittivity. The response to a field didn't converge with the k-points of our usual mesh, and no finer one was run. So PBEsol stood in for HSE06, with a U of 2.5 eV on Ir. In our tests PBEsol+U's value was 8 to 34% above HSE06's in seven magnets, and 81% in one with a narrow gap, so it doesn't compare well with another crystal's in HSE06.", "Of the 20.4 that the ions add to the mean permittivity, 4.70 comes from the vibration at 257 cm⁻¹ (kinetic energy 87% Mg), 3.44 from that at 423 cm⁻¹ (89% O) and 3.26 from that at 343 cm⁻¹ (77% O and 19% Ir). The lowest vibration that adds 0.1 or more is at 83 cm⁻¹ (54% Bi and 36% Ir), and adds 0.16. The polar vibrations' mean frequency, weighted by what each adds and taken over inverse squares, is 270 cm⁻¹.", "The lowest optical vibration's kinetic energy is 91% Bi, and the highest one's 100% O.", "Spin–orbit coupling may invert the bands, and these values, which leave it out, could then be far off.", "With so narrow a gap the electronic permittivity can be far off.", "Whether it has a gap depends on its magnetic state, since it is a metal in at least one other that was tried.", "The structure's symmetry forbids piezoelectricity.", "For comparison, the crystal was relaxed again and calculated wholly in PBEsol, with a U of 2.5 eV on Ir. Its volume there is 0.4% smaller. Its gap on the k-mesh is then 0.19 eV. That gives a mean electronic permittivity of 40.47 and a static one of 62.5, with the lowest vibration at 59 cm⁻¹. That relaxation, and any run in PBEsol with phonons or Berry phases, count in this record's times, but not in its values.", "A separate calculation in HSE06, on the structure that is given, and free to go on to a finer k-mesh, gave a mean electronic permittivity of 23.35. HSE06 was usually the nearer to measurement in our tests on magnets, so this record's electronic permittivity and indices may be too high by more than its known error says. But with so narrow a gap HSE06's can be far off too.", "The remaining notes are on the crystal's structure and ground state.", "Without a U, the gap in r²SCAN of a compound with moments on an open d shell can be several times too narrow."]}, "run_times": {"this_property": ["r²SCAN finite-difference Γ-point phonons with their ground state (18 atoms, 245 k-points, spin-polarised): 9.7 min on 16 vCPUs (Intel Xeon).", "r²SCAN single point with Berry-phase polarisation, 10 runs (18 atoms, 245 k-points, spin-polarised): 16 to 80 s each on 16 vCPUs, summing to 8.6 min.", "HSE06 single point (18 atoms, 48 k-points, spin-polarised): 79 s on 16 vCPUs (Intel Xeon).", "HSE06 DFPT permittivity and Born charges with their ground state (18 atoms, 48 k-points, 4×4×4 k-mesh for the field's response in a reduced basis, 18-point k-mesh for the exact exchange in that response, spin-polarised): 55 min on 32 vCPUs (Intel Xeon).", "PBEsol+U single point, 15 runs (18 atoms, spin-polarised): from 6 s (24 k-points, light settings) to 35 s (192 k-points) on 4 vCPUs, summing to 4.5 min.", "PBEsol+U search for the lowest filling of the orbitals, 3 runs (18 atoms, 18 k-points, spin-polarised, light settings): 6 to 10 s each on 4 vCPUs, summing to 26 s.", "PBEsol+U single point with band energies, 7 runs (18 atoms, 245 k-points, spin-polarised): from 12 s (bands at 12 k-points) to 28 s (bands at 48 k-points) on 16 vCPUs, summing to 2.5 min.", "PBEsol+U DFPT permittivity and Born charges with their ground state (18 atoms, 245 k-points, 605-point k-mesh for the density and further k-points of its own for the field's response, spin-polarised): 3.4 min on 32 vCPUs (Intel Xeon).", "PBEsol+U relaxation (18 atoms, 144 k-points, spin-polarised, 6 steps): 16 s on 16 vCPUs (AMD EPYC).", "PBEsol+U DFPT Γ-point phonons, permittivity and Born charges with their ground state (18 atoms, 245 k-points, 605-point k-mesh for the density and further k-points of its own for the field's response, spin-polarised): 4.0 min on 32 vCPUs (Intel Xeon).", "Together these used 39 vCPU-hours."]}}